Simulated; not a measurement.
{"formula": "Mg2IrH5", "space_group": "I4mm", "property": "refractive index and optical absorption", "method": {"name": "r²SCAN by independent particles, moved to HSE06's gap, without excitons, local fields, phonons or spin–orbit coupling", "program": "dft", "known_error": "In our tests on 54 crystals with direct gaps over 1.2 eV, it missed the refractive index measured below the gap by 3% on average, while Abbe numbers were about a quarter too high, and absorption near the edge was often only half the measured."}, "notes": ["The onsets share the error of HSE06's gap. In our tests on nine compounds of Pd, Pt or Ir without moments, none an oxide, fluoride or chloride, HSE06 missed the measured gap by 0.3 eV on average, either way.", "Coordinates of k are in the reciprocal axes of the conventional cell."], "caution": "Some of these results are doubtful; see the notes after them.", "values": {"refractive_index_at_long_wavelengths": 2.39, "electronic_permittivity": 5.72, "refractive_index_at_589_nm": 2.54, "refractive_index_at_589_nm_by_polarisation": {"across c": 2.42, "along c": 2.75}, "birefringence_at_long_wavelengths": 0.229, "birefringence_at_589_nm": 0.327, "abbe_number": null, "onset_of_direct_absorption_at_1_per_μm_eV": 3.1, "onset_above_band_gap_eV": 1.89, "onset_of_direct_absorption_at_10_per_μm_eV": 3.22, "direct_absorption_at_589_nm_per_μm": 0, "efficiency_of_an_ideal_solar_cell_0.5_μm_thick_by_direct_absorption_percent": 1.0}, "structure": {"cell": {"a": 4.562, "c": 6.97}, "sites": [["Mg", "4b", 0, 0.5, 0], ["Ir", "2a", 0, 0, 0.2481], ["H", "2a", 0, 0, 0.0083], ["H", "8c", 0.2448, 0.2448, 0.7615]], "relaxed_in": "r²SCAN", "starting_structure": "a calculated one from the Alexandria database"}, "ground_state": {"method": "r²SCAN", "program": "dft", "energy_above_hull_meV_per_atom": 0, "magnetic_order": "none"}, "notes_on_the_results": {"notes": ["Every transition is moved up by 0.58 eV, which makes the least direct gap 3.10 eV, as in HSE06. The band gap in HSE06 is 1.21 eV, and without phonons nothing is absorbed between the two.", "The transition across r²SCAN's least direct gap, at a point near k = (0.37, 0.37, 0), is allowed: its Kane energy 2|p|²/m is 1.14 eV, as a mean over polarisations (0.16 across c and 3.1 along c).", "The polarisations' onsets lie close together: their spread, from where one reaches 1 per μm to where all do, is 0.06 eV.", "Up to 10 eV, the mean ε₂, smoothed by 0.1 eV, has 5 peaks, of which the lowest in energy and the most prominent are 5.9 at 3.8 eV, 6.2 at 5.3 eV, 8.6 at 7.0 eV and 7.3 at 8.6 eV.", "The mean index rises by 0.1373 from 656 to 486 nm, for an Abbe number of 11.2, which doesn't count, since with phonons the crystal would absorb some of that light across its indirect gap.", "Sunlight (AM1.5G) offers 39.3 mA/cm² above the band gap of 1.21 eV, of which a film 500 nm thick on a mirror, with no reflection at its front, absorbs 1.3 by direct transitions. With only the radiative loss of a perfect absorber with that gap, a film's efficiency would be 1.0%. With so indirect a gap a real film also absorbs with a phonon's help, as silicon does, and could be far more efficient.", "Spin–orbit coupling, which is left out, narrows the least direct gap by 0.08 eV, and may move the onsets by as much.", "The remaining notes are on the crystal's structure and ground state.", "At its size, the gap in r²SCAN is typically 20 to 40% too narrow, by our tests, and can be under half the real one."]}, "run_times": {"this_property": ["HSE06 single point with band energies (8 atoms, 6×6×6 k-mesh, bands at 1 k-point): 7 s on 16 vCPUs (AMD EPYC).", "HSE06 single point (8 atoms, 6×6×6 k-mesh): 7 s on 16 vCPUs (AMD EPYC).", "r²SCAN single point with independent-particle optics (8 atoms, 432 k-points, 46 bands, k·p interpolation between the k-points): 33 s on 4 vCPUs (Intel Xeon).", "r²SCAN single point with independent-particle optics (8 atoms, 432 k-points, 1 k-point for the optics, 17 empty bands): 9 s on 4 vCPUs (AMD EPYC).", "Together these used 6.5 vCPU-minutes."]}}